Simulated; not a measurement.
{"fragment": "CH2C", "formula": "C2H2", "covered_by": "Si*, 15 in the cell, or 13.0 a nm²", "face": "NiSi(111)", "about": "Part of a network of reactions for the thermal atomic layer deposition of NiSi on itself. The slab was cut from the crystal at rev-vdW-DF2's lattice (a = 5.156, b = 3.364, c = 5.600 Å), and is 8.2 Å thick, with its lowest 57% of atoms held and Ni and Si outermost. In rev-vdW-DF2 it had the lowest surface energy, by only 1 to 3%, of 39 endings of 9 low-index faces that aren't polar, each in its smallest cell, at chemical potentials midway between those of the film's equilibria with its two neighbouring solids. In rev-vdW-DF2's tests of this slab with Cl, CO and an adatom, a finer k-mesh than the energies' moved an energy of adsorption by up to 0.01 eV (0.8%), a wider cell (where the site was the same) by 0.009 eV (0.7%), and more held layers by 0.03 eV (2.3%), where the percentages are of those energies' mean size.", "method": "Plane-wave PAW DFT in our DFT code. rev-vdW-DF2 made the structures and vibrations, from starts that learned potentials proposed, and r²SCAN+rVV10, optB88-vdW and RPBE are single points on those structures. optB88-vdW is close kin to rev-vdW-DF2, so their agreement shows little. RPBE has no dispersion, so it binds large fragments too weakly, to the slab and to each other. A star marks what is adsorbed. Energies are electronic, with no zero-point energy unless they say so. PET-MAD ran with D3 dispersion. The slab is Ni42Si48, with its lowest 51 atoms held, in a cell of 1.16 nm² by 25 Å, with a dipole correction. Its k-mesh is 2×2 shifted for structures and 3×3 shifted for energies, which are extrapolated from a Gaussian smearing of 0.2 eV. Each energy had a search for lower electronic states. rev-vdW-DF2's also tested for a magnet, and the other methods have spin only where it found one. In a bond or a structure the slab's atoms are marked (s) and the layer's (l), and z is from the slab's highest atom under the layer alone. Atoms count as bonded within 1.22 times the sum of their covalent radii plus 0.1 Å, and hollows of different stacking aren't told apart. Wavenumbers are with the slab held still, so by the reduced mass the stretch of a bond to one of its atoms is too low, by up to about half where that atom is much the lighter. The layer is held still too, so the stretch of a heavy atom's bond to one of its light atoms can be several times too low. The layer serves as the surface. Its atoms stay near their places in the lowest arrangement found in which all touch the slab, and none of the slab's moves by over about 1.8 Å. Each energy is taken against that layer alone. Whatever the equation names is added to the whole layer. Whether such a layer would form, or last at a process's temperature, isn't tested here.", "the_layer_alone_in_rev-vdW-DF2": {"copies_by_their_bonds": {"Si to 2 Si": 6, "Si to 2 Ni and 1 Si": 3, "Si to 1 Ni and 2 Si": 3, "Si to 1 Ni and 1 Si": 3}, "contacts_of_bonding_length_between_copies": {"Si–Si": 21}}, "known_errors": ["Against 9 binding energies of H, O and small molecules on Ru, Rh and Ir, derived from measurements, the mean absolute error was 0.33 eV (29% of the mean size) in rev-vdW-DF2, 0.49 (43%) in r²SCAN+rVV10, 0.33 (29%) in optB88-vdW and 0.29 (25%) in RPBE. In rev-vdW-DF2, all of them were too strong. RPBE's error is mostly that of NH₃ and two alkanes, which it binds too weakly or not at all. In rev-vdW-DF2, 7 differences between them of over 0.2 eV (0.61 on average) were 25% off, and 100% had the right sign. So rev-vdW-DF2 missed our pass mark (0.2 eV and 25%, with differences under 50% off and 85% right in sign). Trends between faces are barely tested. No measured case had a halogen, a precursor or a large ligand, or was on Mo or a compound.", "That check is of clean faces. Among spectators only two values were checked, water's binding among O on Ru and CO's barrier to burning among O on Rh (with 0.44 of a layer, against the measured 0.5), and the mean absolute error was 0.18 eV (20% of the mean size) in rev-vdW-DF2, 0.33 (37%) in r²SCAN+rVV10, 0.18 (21%) in optB88-vdW and 0.27 (30%) in RPBE. These are too few for a pass.", "A lower arrangement may exist. A fragment that is no step's reactant has seldom had such a start.", "Of 161 random states and tops on covered faces, a search twice as long from another seed found one lower by over 0.1 eV for 29 (18%), by 1.12 eV at most, and only a higher one for 25. It found one for 1 of the 2 that had none.", "In 14 random cases with no spin in the narrower cells, VASP's r²SCAN+rVV10 gave the saddles' heights over their two ends within 0.008 eV of this program's on average (1.0% of their mean size), and 0.04 eV at worst."], "search": "The learned potential PET-MAD relaxed 40 starts, and then 16 changes to the lowest. Another learned potential relaxed the lowest again, with more starts. DFT relaxed 2 of the proposed structures.", "reaction": "2 CH4(g) → CH2C* + 3 H2(g)", "its_energy_eV": {"covered": {"rev-vdW-DF2": 2.18, "r²SCAN+rVV10": 2.45, "optB88-vdW": 2.1, "RPBE": 2.88, "range": "0.78 eV, 32% of their mean size (0.35 eV without RPBE)", "signs": "agree"}, "clean": {"rev-vdW-DF2": 1.88, "r²SCAN+rVV10": 1.94, "optB88-vdW": 1.9, "RPBE": 2.58}}, "rise_from_the_clean_face_eV": {"rev-vdW-DF2": 0.3, "r²SCAN+rVV10": 0.51, "optB88-vdW": 0.2, "RPBE": 0.29, "range": "0.31 eV, 95% of their mean size (0.31 eV without RPBE)", "signs": "agree"}, "in_rev-vdW-DF2": {"bonded": "C to 2 Si; C to 1 Si", "bonded_on_the_clean_face": "C to 1 Ni and 2 Si; C to 1 Si", "bonds_to_the_slab_Å": {"C1–Si(l)": [1.82, 1.83], "C2–Si(l)": [1.97]}, "own_bonds_Å": {"C1–C2": 1.49, "C2–H3": 1.1, "C2–H4": 1.1}, "bader_charge_e": -2.14, "bader_charges_e": {"C1": -1.65, "C2": -0.53, "H3": 0.02, "H4": 0.03}, "work_function_eV": {"the_layer_alone": 4.43, "with_it": 4.31}, "structure_Å": "C1 0.00 0.00 2.72; C2 -1.27 0.40 3.39; H3 -1.23 1.42 3.80; H4 -1.58 -0.29 4.19; Si(l) 0.29 -1.61 1.90; Si(l) 1.03 1.16 1.75; Si(l) -2.66 0.32 1.99"}, "run_times": ["a search for a fragment's layers with the learned potential PET-MAD (111 atoms): 1,681 s on 16 vCPUs (AMD EPYC).", "anneals by molecular dynamics, and relaxations with a learned potential, and not DFT (105 atoms): 44 s on one shared H100.", "relaxations with a learned potential, and not DFT, 2 runs (105 to 109 atoms): 4 to 13 s each on one shared H100.", "rev-vdW-DF2 relaxation of a slab in our DFT code, 6 runs (105 to 109 atoms): 53 to 448 s each on 16 vCPUs (AMD EPYC, Intel Xeon).", "rev-vdW-DF2 single point on a slab in our DFT code, with a search for lower electronic states, 3 runs (105 to 109 atoms): 82 to 884 s each on 16 vCPUs (AMD EPYC, Intel Xeon).", "a search for a fragment's poses with the learned potential PET-MAD (109 atoms): 217 s on 16 vCPUs (AMD EPYC).", "r²SCAN+rVV10 single point on a slab in our DFT code, with a search for lower electronic states, 2 runs (105 to 109 atoms): 137 to 347 s each on 16 vCPUs (AMD EPYC, Intel Xeon).", "optB88-vdW single point on a slab in our DFT code, with a search for lower electronic states, 2 runs (105 to 109 atoms): 40 to 83 s each on 16 vCPUs (AMD EPYC, Intel Xeon).", "RPBE single point on a slab in our DFT code, with a search for lower electronic states, 2 runs (105 to 109 atoms): 33 to 75 s each on 16 vCPUs (AMD EPYC, Intel Xeon).", "rev-vdW-DF2 force constants of an adsorbate by finite differences in our DFT code (109 atoms): 913 s on 16 vCPUs (Intel Xeon)."]}